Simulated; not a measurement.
{"property": "adsorption energy beyond DFT", "adsorbate": "pyridine", "adsorbate_name": "pyridine", "adsorbate_formula": "C5H5N", "surface": "Ru(0001), with a full layer of H in fcc hollows", "series": ["Adsorption of aromatic rings on Ru(0001), with a full layer of H in fcc hollows, changing the ring", "Adsorption of pyridine on Ru(0001), changing how the surface is ended"], "definition": "The energy of the slab with one adsorbate, less those of the relaxed clean slab and the free adsorbate, so that a negative one means binding. It has no zero-point, thermal or spin–orbit term.", "slab": "The slab was cut from the bulk crystal, with 4 atomic layers. The lowest 2 are held at the bulk's places. Its cell has 64 Ru and 16 H, and one adsorbate on one side, which is 0.99 per nm².", "structures": "A value beyond DFT is from single points on r²SCAN+rVV10's lattice and structures, and not at its own minimum. The structure with the adsorbate is the lowest found in which it stays whole, from poses that learned potentials proposed. No atom of it is within bonding distance of the surface, and it has no ordinary hydrogen bond.", "methods": {"RPA": "Exact exchange and the RPA's correlation on PBEsol's orbitals, with PAW, cutoffs of 570 eV for the orbitals and 200 eV for the response, and the DFT code's own corrections for that cutoff and for the mesh. It takes the whole slab, without spin, in a cell 24 Å high, with a shifted 2×2 mesh, and the free adsorbate in a box. The slab has Fermi–Dirac smearing of 0.1 eV.", "the functionals": "Plane-wave PAW DFT, with a dipole correction and Gaussian smearing of 0.2 eV, extrapolated to none. r²SCAN+rVV10 relaxed the slabs at a cutoff of 570 eV with a shifted 2×2 mesh, and their energies are single points with a shifted 3×3 mesh. rev-vdW-DF2 and vdW-DF2 each relaxed the lowest structure and its references again, with no search of its own (so a looser form may be lower in it) and with the slab scaled to its own lattice, at 510 eV (570 for vdW-DF2). The free adsorbate is in a box, at Γ with 0.01 eV of smearing, relaxed from a conformer that the learned potential OrbMol chose. The DFT code's cutoffs are the middle of a smooth edge, and its single points have its search for lower electronic states. The slab's runs have no spin."}, "known_errors": {"beyond DFT": "This sort of face and adsorbate is unchecked against measurements. Against 16 measured energies of NH₃ and small organic molecules on Cu, Ag, Au and Pt, RPA erred by 0.12 eV (18%) on average, and missed our marks for changes between like cases; r²SCAN+rVV10 erred by 0.22 eV (31%) in the same cases. In tests of convergence alone, a finer mesh or a higher response cutoff moved the RPA by 0.01 eV (1%) on average.", "the functionals": "This sort of face wasn't checked against measurements. On others r²SCAN+rVV10 mostly bound small adsorbates too strongly, with mean errors of 23% for atoms, radicals and CO on bare metals, 31% for other molecules there and 41% on bare conducting compounds. Against the RPA on its own structures, on Cu, Ru, Mo and TiN, r²SCAN+rVV10 bound molecules more strongly by 0.42 eV on average (44%, in 38 cases), and atoms and radicals by 0.45 eV (12%, in 17). rev-vdW-DF2 did so by 21% and 13%. In 70 random cases, two searches that were at least as thorough as this one differed by over 0.05 eV in five (by up to 1.2 eV, or about 50%), and in a sixth only one of them found a minimum with the molecule whole. So a lower structure is missed in a few per cent or more. In 25 cases, 1.3 to 2 times the area moved the energy by 0.02 eV on average (1%), and 0.19 at most. On ten metallic faces two more held layers moved CO's and O's energies by 0.06 eV on average (2%), and by 0.13 at most."}, "adsorption_energy_eV": {"RPA": -0.41, "r²SCAN+rVV10": -0.54, "rev-vdW-DF2": -0.44, "vdW-DF2": -0.42}, "agreement": "All the methods agree on the sign.", "structure": {"about": "In Å, from the slab's nearest atom, with z along the outward normal.", "cell_ang": [[10.788, 0.0, 0.0], [-5.394, 9.343, 0.0], [0.0, 0.0, 28.0]], "adsorbate": ["C 3.95 -0.83 2.80", "C 3.99 0.56 2.75", "C 2.79 1.26 2.64", "N 1.60 0.67 2.59", "C 1.57 -0.66 2.64", "C 2.71 -1.45 2.75", "H 4.86 -1.41 2.87", "H 4.93 1.09 2.78", "H 2.80 2.35 2.59", "H 0.58 -1.12 2.58", "H 2.62 -2.53 2.77"], "nearest_atoms_of_the_slab": ["H 0.00 0.00 0.00", "H 4.06 2.35 0.00", "H 2.72 0.00 -0.01", "H 1.36 2.36 0.00", "H 1.35 -2.34 0.00", "H 5.42 0.00 0.00", "H 4.07 -2.33 0.00", "H -1.33 -2.33 0.00", "H 2.71 4.68 0.00", "H 2.71 -4.66 0.01", "H 6.75 2.34 0.01", "H 6.76 -2.33 0.00", "Ru 1.36 0.79 -1.03", "Ru 0.01 -1.55 -1.03", "Ru 2.71 3.12 -1.03", "Ru 2.71 -1.55 -1.03", "Ru 4.06 0.79 -1.03"]}, "run_times": ["the RPA on PBEsol's orbitals, in the DFT code, 2 runs (80 to 91 atoms): 182 to 186 s each on one H200.", "the RPA on PBEsol's orbitals, for the free adsorbate, in the DFT code (11 atoms): 29 s on one H200."]}